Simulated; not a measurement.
{"formula": "GaSnO2F", "space_group": "P4mm", "property": "Bader charges", "method": {"name": "r²SCAN, with Bader's analysis of the density", "program": "our DFT code", "known_error": "In our tests on over 100 crystals, our DFT code's and VASP's mean charges of an element differed by 0.01 e in the median, and by about 0.3 e at most, in perchlorates, where our DFT code's match a calculation with all the electrons."}, "notes": ["A Bader charge is not an oxidation state: in a salt it's usually smaller, and in an alloy it also counts how the atoms share the space.", "Our own script averages the atoms' charges, and gives any maximum of the density on a bond between two like atoms of a non-metal or metalloid to those atoms.", "The values leave out spin–orbit coupling.", "The remaining notes are on the crystal's structure and ground state.", "The gap in r²SCAN is typically 20 to 30% too narrow, by our tests."], "structure": {"cell": {"a": 3.747, "c": 4.894}, "sites": [["Ga", "1a", 0, 0, 0], ["Sn", "1b", 0.5, 0.5, 0.3842], ["O", "2c", 0.5, 0, 0.1211], ["F", "1a", 0, 0, 0.6279]], "relaxed_in": "r²SCAN", "starting_structure": "a calculated one from the Open Quantum Materials Database"}, "values": {"mean_charges_e": {"Ga": 2.03, "Sn": 1.47, "O": -1.34, "F": -0.82}, "mean_basin_volumes_Å3": {"Ga": 8.1, "Sn": 20.5, "O": 13.2, "F": 13.8}}, "ground_state": {"method": "r²SCAN", "program": "our DFT code", "energy_above_hull_meV_per_atom": 85, "magnetic_order": "none"}, "run_times": {"this_property": ["Our DFT code, r²SCAN single point with Bader charges (5 atoms, 500 k-points): 7 s on 4 vCPUs (AMD EPYC)."]}}